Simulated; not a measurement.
{"film": "amorphous As₂Se₃", "guest": "Rh", "charge": "0", "method": "Plane-wave PAW DFT in our DFT code, at Γ, in fixed periodic cells with one added atom of the guest. Many starts were proposed by a learned potential, and r²SCAN found every structure here, with a cutoff of 330 eV, coarse grids and a held total spin. Energies are single points at those structures, with a free spin and the program's search for lower electronic states, in r²SCAN, r²SCAN+rVV10 and PBEsol at 570 eV, and in HSE06 and DD-PBE0 at 510 eV. (The cutoffs are smooth, and the program's warnings quote their upper ends, 10% higher.) Another method may prefer another site, spin or path than r²SCAN's. DD-PBE0 is PBE0 with 1/ε∞ of exact exchange, here 0.13. A full shell with a wide gap was tested for a magnetic state only in r²SCAN. There is no spin–orbit coupling, and no thermal or zero-point term. A cell's highest filled and lowest empty Kohn–Sham levels are given where they lie at the guest, shifted for its images, which can put them outside the gap.", "cells": "The film is modelled by 6 periodic cells, with no surface, which were chosen from 10 for a low energy and a wide gap. First a learned NEP potential quenched them from the melt at a median rate of about 0.5 K/ps under 0.3 GPa, and the learned PET-MAD-S 1.6 annealed those. r²SCAN, in an earlier build of our DFT code, then aged each by keeping whichever of over 100 local disturbances lowered it, and r²SCAN+rVV10 relaxed it to zero stress. This record uses 2 of them.", "check_against_measurements": "This film and charge haven't been checked. In the method's main check, which it missed, singly charged ions' barriers in SiO₂ and As₂Se₃ were about a quarter too low. Six looser comparisons were from 56% too low to 31% too high, and four disputed or doubtful measurements were missed by factors of 2 to 9.", "known_errors": "Cells' barriers scatter by a median 21% of their mean. A missed chain leaves a barrier too high, and a missed site too low. Searched twice as hard from another seed, 11 barriers under 2.8 eV moved by a mean of 7% (37% at worst). Higher ones are usually too high: 11 moved by a mean of 12% (39% at worst), mostly downwards. The RPA, at r²SCAN's structures, differed from 113 full shells' barriers by a mean of 4%, and VASP's r²SCAN from 14 barriers by 1%. In cells four times as large, 9 barriers at charge +1 moved by a mean of 1.4%, and 3 other saddles weren't found again. Real films have rarer and deeper traps, and other defects, than a few small cells do.", "film_alone": {"atoms_in_a_cell": {"As": 42, "Se": 63}, "density_g_per_cm3": 4.47, "r²SCAN_permittivity_at_Γ_as_a_median_of_three_cells": {"static": 10.57, "optical": 7.47}, "gap_at_Γ_eV": {"r²SCAN": 1.52, "r²SCAN+rVV10": 1.5, "PBEsol": 1.23, "HSE06": 2.0, "DD-PBE0": 2.0}, "flaws_summed_over_these_cells": {"As with 4 bonds": 1, "Se with 3 bonds": 2, "Se with 1 bonds": 1}}, "definitions": "A cell's barrier is the highest top on the lowest chain of hops found that takes the guest from its lowest site to a site at least 10 Å away, and counts from the lowest site. The search, in r²SCAN, pulled the guest from the low sites in many directions, ran elastic bands between some of them, converged the saddles that mattered, and relaxed to both sides of each. The other methods were run only at the first site and r²SCAN's one or two highest tops, so they can miss their own highest. It's that atom's own barrier, with no field and no other defect. The charge is the whole cell's, and the barrier has no correction for its images. The film's strain energy is that of its atoms as they stand, with the guest taken away, over the untouched film. Its lasting change compares the last site with the first, each emptied and relaxed. Two of the film's atoms count as bonded up to 0.33 Å over their covalent radii's sum, unless both are Si, Ge, B or P and they share two or more N, O or C neighbours. A bond is listed as broken or made only if their distance also changes by over 0.5 Å, and a metal's contacts with metals, Si or Ge aren't listed.", "this_charge's_mean_energy_over_the_stablest_at_mid-gap_eV": {"HSE06": 0.38}, "mean_barrier_eV": {"r²SCAN": 2.17, "r²SCAN+rVV10": 2.15, "PBEsol": 2.06, "HSE06": 2.06, "DD-PBE0": 2.03}, "methods_spread_percent_of_r²SCAN's": 6, "methods_agree_on_the_cells'_order": false, "rates": {"about": "log₁₀ of the rate a second of such a move, from each method's mean barrier, with an assumed prefactor of 10¹³ a second, no field, and the film and the charge unchanged. An error of 0.2 eV is 1.5 powers of ten at 400 °C.", "100 °C": {"r²SCAN": -16.3, "r²SCAN+rVV10": -16.0, "PBEsol": -14.8, "HSE06": -14.8, "DD-PBE0": -14.4, "r²SCAN's_slowest_and_fastest_cells": [-16.9, -15.6]}, "400 °C": {"r²SCAN": -3.2, "r²SCAN+rVV10": -3.1, "PBEsol": -2.4, "HSE06": -2.4, "DD-PBE0": -2.2, "r²SCAN's_slowest_and_fastest_cells": [-3.6, -2.8]}}, "by_cell": {"cell 1": {"search": "124 pulls and 5 bands met 137 sites and 14 converged saddles, in 6,978 force calls, of which the last 4,028 gained little or nothing.", "barrier_eV": {"r²SCAN": 2.12, "r²SCAN+rVV10": 2.09, "PBEsol": 1.89, "HSE06": 2.14, "DD-PBE0": 2.01}, "r²SCAN": {"lowest_site": {"film's_bonds_changed": {"broken": {"As–Se": 2, "Se–Se": 1}, "made": {"As–Se": 1}}, "neighbours_Å": "As 2.38, Se 2.45, Se 2.46, Se 2.48, Se 2.52, Se 2.57", "guest's_Bader_charge_e": 0.23, "cell's_moment_μB": 1.0, "guest's_Hirshfeld_moment_μB": 0.07, "film's_strain_energy_eV": 3.07, "atoms_within_3.6_Å_of_the_guest_xyz": "As -1.22 -1.97 0.53; Se 1.77 -1.59 -0.57; Se 0.90 0.54 2.22; Se -1.73 1.61 0.76; Se -0.57 0.06 -2.45; Se 1.21 2.12 -0.80; As 1.72 -0.90 -2.84"}, "highest_top": {"distance_from_the_lowest_site_Å": 9.9, "film's_bonds_changed_since_then": {"broken": {"As–Se": 4}, "made": {"As–Se": 4}}, "neighbours_Å": "Se 2.41, Se 2.42, Se 2.61, Se 2.64, Se 2.77, As 3.09, As 3.20", "guest's_Bader_charge_e": 0.25, "cell's_moment_μB": 1.0, "guest's_Hirshfeld_moment_μB": 0.55, "lowest_empty_level": {"over_the_film's_valence_edge_eV": 0.55, "share_on_the_guest": 0.41}, "film's_strain_energy_eV": 2.69, "atoms_within_3.6_Å_of_the_guest_xyz": "Se 1.06 -2.06 0.66; Se 2.22 0.72 -0.62; Se -2.01 -0.61 1.54; Se -0.35 0.36 -2.59; Se -0.90 2.42 1.00; As -0.48 -2.10 -2.21; As -2.92 1.27 0.31; As 1.46 1.13 2.70; As 3.29 -1.20 0.52"}, "hops": [{"top_eV": 1.28, "neighbours_at_the_top_Å": "Se 2.45, Se 2.46, Se 2.47, Se 2.52, Se 2.56, As 3.16", "next_site_eV": 0.88, "neighbours_there_Å": "As 2.41, Se 2.44, Se 2.48, Se 2.48, Se 2.63, Se 2.86", "guest_moves_Å": 1.4, "film's_largest_move_Å": 1.9}, {"top_eV": 2.08, "neighbours_at_the_top_Å": "Se 2.35, Se 2.48, As 2.51, Se 2.53, Se 2.81", "next_site_eV": 0.87, "neighbours_there_Å": "Se 2.46, Se 2.46, Se 2.47, Se 2.47, Se 2.60", "guest_moves_Å": 3.9, "film's_largest_move_Å": 1.9, "lesser_sites_passed": 3}, {"top_eV": 1.73, "neighbours_at_the_top_Å": "Se 2.42, Se 2.51, Se 2.55, Se 2.58, Se 2.59", "next_site_eV": 1.23, "neighbours_there_Å": "Se 2.38, Se 2.47, Se 2.51, Se 2.53, Se 2.61, As 3.12", "guest_moves_Å": 1.6, "film's_largest_move_Å": 0.9}, {"top_eV": 1.72, "neighbours_at_the_top_Å": "Se 2.35, Se 2.39, Se 2.44, Se 2.45, As 3.21", "next_site_eV": 1.18, "neighbours_there_Å": "Se 2.42, As 2.44, Se 2.45, Se 2.50, Se 2.53", "guest_moves_Å": 2.4, "film's_largest_move_Å": 1.6, "lesser_sites_passed": 1}, {"top_eV": 2.07, "neighbours_at_the_top_Å": "Se 2.38, Se 2.39, As 2.41, Se 2.42", "next_site_eV": 1.65, "neighbours_there_Å": "As 2.40, Se 2.41, Se 2.49, Se 2.53, Se 2.55, Se 3.04", "guest_moves_Å": 1.2, "film's_largest_move_Å": 1.1}, {"top_eV": 2.12, "neighbours_at_the_top_Å": "Se 2.41, Se 2.42, Se 2.61, Se 2.64, Se 2.77, As 3.09, As 3.20", "next_site_eV": 1.67, "neighbours_there_Å": "As 2.37, Se 2.42, Se 2.47, Se 2.56, Se 2.62", "guest_moves_Å": 3.0, "film's_largest_move_Å": 1.7, "lesser_sites_passed": 5}], "film's_bonds_changed_at_the_end": {"broken": {"As–Se": 4}, "made": {"As–Se": 4}}, "lasting_change_in_the_film_eV": 0.95}}, "cell 2": {"search": "13 paths that a learned potential proposed, 334 pulls (122 of them drawing together atoms of the film that had lost a bond) and 17 bands met 348 sites and 68 converged saddles, in 24,319 force calls, of which the last 4,790 gained little or nothing. It had gone on from a lower site that was found after it first ended.", "barrier_eV": {"r²SCAN": 2.22, "r²SCAN+rVV10": 2.21, "PBEsol": 2.22, "HSE06": 1.98, "DD-PBE0": 2.05}, "r²SCAN": {"lowest_site": {"film's_bonds_changed": {"broken": {"As–Se": 11}, "made": {"As–Se": 8, "As–As": 1}}, "neighbours_Å": "As 2.36, As 2.40, Se 2.49, Se 2.50, Se 2.50, Se 2.60", "guest's_Bader_charge_e": 0.16, "cell's_moment_μB": 1.0, "film's_strain_energy_eV": 2.91, "atoms_within_3.6_Å_of_the_guest_xyz": "As -2.23 0.22 0.73; As 1.04 1.39 1.66; Se 0.09 2.08 -1.36; Se 2.33 -0.67 -0.61; Se 0.18 -2.27 1.02; Se -1.12 -0.94 -2.14; As 2.52 -1.88 1.66"}, "highest_top": {"distance_from_the_lowest_site_Å": 10.6, "film's_bonds_changed_since_then": {"broken": {"As–Se": 4}, "made": {"As–Se": 4, "Se–Se": 1}}, "neighbours_Å": "As 2.39, Se 2.41, As 2.41, Se 2.52, Se 2.56", "guest's_Bader_charge_e": 0.04, "cell's_moment_μB": 1.0, "guest's_Hirshfeld_moment_μB": 0.52, "highest_filled_level": {"over_the_film's_valence_edge_eV": 0.34, "share_on_the_guest": 0.27}, "lowest_empty_level": {"over_the_film's_valence_edge_eV": 1.01, "share_on_the_guest": 0.35}, "film's_strain_energy_eV": 1.27, "atoms_within_3.6_Å_of_the_guest_xyz": "As -0.91 -1.21 1.85; Se -2.27 0.05 -0.79; As 1.35 0.50 -1.93; Se 1.42 -0.69 1.96; Se 1.06 2.32 -0.10; As -0.32 -2.69 -2.36"}, "hops": [{"top_eV": 1.72, "neighbours_at_the_top_Å": "As 2.39, As 2.44, As 2.55, Se 2.58, Se 2.61, Se 2.66, Se 3.07", "next_site_eV": 0.92, "neighbours_there_Å": "As 2.38, As 2.38, Se 2.49, Se 2.54, Se 2.55, Se 2.68, As 3.03", "guest_moves_Å": 1.4, "film's_largest_move_Å": 1.2, "lesser_sites_passed": 2}, {"top_eV": 2.15, "neighbours_at_the_top_Å": "As 2.35, Se 2.40, Se 2.43, Se 3.03", "next_site_eV": 1.18, "neighbours_there_Å": "As 2.33, Se 2.40, Se 2.45, As 2.51, Se 2.55", "guest_moves_Å": 4.8, "film's_largest_move_Å": 1.8, "lesser_sites_passed": 8}, {"top_eV": 2.15, "neighbours_at_the_top_Å": "Se 2.37, Se 2.42, Se 2.48, As 2.50, Se 2.80", "next_site_eV": 1.23, "neighbours_there_Å": "As 2.40, Se 2.44, Se 2.44, Se 2.53, Se 2.59, Se 2.78", "guest_moves_Å": 1.4, "film's_largest_move_Å": 1.4}, {"top_eV": 2.14, "neighbours_at_the_top_Å": "Se 2.41, Se 2.42, Se 2.45, Se 2.47, As 2.58", "next_site_eV": 1.06, "neighbours_there_Å": "Se 2.41, As 2.44, Se 2.45, Se 2.52, Se 2.59, Se 2.68", "guest_moves_Å": 0.5, "film's_largest_move_Å": 1.6, "lesser_sites_passed": 1}, {"top_eV": 2.12, "top_is": "the highest point of a pull or a band, as no saddle converged", "neighbours_at_the_top_Å": "Se 2.43, Se 2.45, Se 2.52, Se 2.53", "next_site_eV": 1.36, "neighbours_there_Å": "Se 2.41, Se 2.44, Se 2.56, Se 2.63, Se 2.65, Se 2.65, As 3.10", "guest_moves_Å": 3.0, "film's_largest_move_Å": 1.6, "lesser_sites_passed": 2}, {"top_eV": 2.22, "neighbours_at_the_top_Å": "As 2.39, Se 2.41, As 2.41, Se 2.52, Se 2.56", "next_site_eV": 1.83, "neighbours_there_Å": "As 2.36, Se 2.44, Se 2.45, As 2.45, Se 2.60", "guest_moves_Å": 4.0, "film's_largest_move_Å": 1.4, "lesser_sites_passed": 7}], "film's_bonds_changed_at_the_end": {"broken": {"As–Se": 4}, "made": {"As–Se": 4, "Se–Se": 1}}, "lasting_change_in_the_film_eV": -0.17}}}, "doubts": ["Some of these results are doubtful; see the notes after them."], "notes_on_the_results": {"doubts": ["In cell 1 the guest leaves the film damaged, so a lower way probably exists, which may be a collective one.", "At the lowest site in cell 2, in r²SCAN, r²SCAN+rVV10, PBEsol, HSE06 and DD-PBE0, a hole lies in the film, or in a new bond between its anions.", "At the lowest site in cell 2, the program questions the state or energy in r²SCAN, r²SCAN+rVV10 and PBEsol (unconfirmed_state)."]}, "run_times": ["further relaxations at one charge, in r²SCAN at the searches' cutoff, in our DFT code, 2 runs (106 atoms): 240 to 254 s each on one H100.", "a stretch of the search for hops, in r²SCAN at the searches' cutoff, in our DFT code, 5 runs (106 atoms): 641 to 2,312 s each on one H100.", "single points in r²SCAN, with the search for lower states, in our DFT code, 9 runs (105 to 106 atoms): 204 to 3,679 s each on 8 vCPUs (AMD EPYC 9755, Intel Xeon Platinum 8375C).", "single points in r²SCAN, then r²SCAN+rVV10, then PBEsol, with the search for lower states, in our DFT code, 6 runs (106 atoms): 731 to 2,110 s each on 8 vCPUs (AMD EPYC 9755).", "single points in HSE06, then DD-PBE0, with the search for lower states, in our DFT code, 6 runs (106 atoms): 49 to 93 s each on one H100.", "relaxations of the film with the guest taken out, in r²SCAN at the searches' cutoff, in our DFT code, 3 runs (105 atoms): 598 to 1,101 s each on 4 vCPUs (AMD EPYC 9755).", "searches for saddles and their ends with a learned potential, and not DFT, 4 runs (106 atoms): 409 to 919 s each on one shared H100.", "saddles from proposed paths, in r²SCAN at the searches' cutoff, in our DFT code, 2 runs (106 atoms): 392 to 448 s each on one H100.", "bands that could complete a lower chain, in r²SCAN at the searches' cutoff, in our DFT code (106 atoms): 131 s on one H100."]}